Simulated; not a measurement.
{"material": "amorphous La₄₀Zr₃₁Ti₂₉ oxide", "family": "optical oxide films and glasses", "design": {"base": "La", "second": "Ti", "second_percent": 29, "third": "Zr", "third_percent": 31, "fourth": null, "fourth_percent": 0}, "nominal_atomic_percent": {"La": 14.29, "O": 64.29, "Ti": 10.36, "Zr": 11.07}, "method": "The learned potential PET-MAD-S 1.6 cooled 6 melts of about 98 atoms (starting temperature 4000 to 4300 K) at 88 to 95 K/ps, with its pressure corrected to DFT's, to 45% of their starting temperature, and then to 300 K in a few ps. r²SCAN+rVV10 then relaxed each glass's atoms and volume at 0 K. Springs kept the hot anions from pairing. So fast a quench leaves more disorder than a real glass has, and the composition may really crystallise or unmix. VASP then calculated the cells in r²SCAN+rVV10 at one k-point, without spin. A cell counts as relaxed if no force is over 0.15 eV/Å. A learned potential proposes how the ions follow a strain or a field, and directions in which it slides are pinned. That can leave one cell's modulus a fifth too high. The moduli are Voigt's averages, an upper bound. Neighbours are counted within 1.32 times the cation's usual distance to its three nearest anions, and their means are over the cations. The mean bond length averages each kind of bond's median. The formation energy is from the elements' crystals and molecules, whose runs had their own cutoff and k-meshes, with no correction. The electrons' responses are plain r²SCAN's. The spectrum is of independent electrons on a finer mesh, with the empty bands raised by HSE06's shift. Tauc's line is fitted where α is 30,000 to 200,000 per cm, and no gap is given where it ends well below the cells' lowest transitions. The index is at 633 nm, from ε∞ in a finite field, with that spectrum's dispersion.", "check_against_measurements": {"summary": "Against measurements on dense films and bulk glasses of oxides and oxynitrides, this method's mean error, and its root-mean-square error in a change, were: density 1% low and 5% (45 cases); Young's modulus 18% low and 21% (29 cases); index 1% high and 3% (34 cases); dielectric constant κ 3% low and 37% (76 cases); Tauc gap 13% low and 23% (31 cases, and 1 with no value). Over amorphous materials of all sorts, they were 1% high and 2% for 50 bond lengths, and 1% high and 13% for 53 coordination numbers. No formation energy or thermal conductivity was compared.", "properties": {"density": {"bar": "met", "least_change_taken_as_resolved": "12%"}, "Young's modulus": {"bar": "missed, with an error in a change of 21% (23% among films), against a bar of 11% and 64% for predicting no change", "least_change_taken_as_resolved": "26%"}, "refractive index": {"bar": "missed, with an error in a change of 4.1% among films, against a bar of 3.5% and 19% for predicting no change", "least_change_taken_as_resolved": "7%"}, "dielectric constant κ": {"bar": "missed, with an error in a change of 37% (45% among films), against a bar of 15% and 90% for predicting no change", "least_change_taken_as_resolved": "57%"}, "Tauc gap": {"bar": "missed, with an error in a change of 23%, against a bar of 9% and 39% for predicting no change", "least_change_taken_as_resolved": "26%"}, "mean bond length": {"bar": "missed, with an error in a change of 2.7% among films, against a bar of 2% and 22% for predicting no change", "least_change_taken_as_resolved": "4%"}, "mean coordination number": {"bar": "missed, with an error in a change of 13% (15% among films), against a bar of 10% and 69% for predicting no change", "least_change_taken_as_resolved": "17%"}}}, "known_limit": "In the comparison with measurements, five of nine films with much La or Zr had a calculated κ of 1.6 to 1.8 times the measured one, though two of LaLuO₃ had a third too little. So a rise in κ that comes from adding either may not be real.", "density_g_per_cm3": {"mean": 5.502, "standard_error": 0.045, "cells": 6}, "youngs_modulus_gpa": {"mean": 100.512, "standard_error": 3.708, "cells": 6}, "refractive_index": {"mean": 2.16, "standard_error": 0.009, "cells": 4}, "static_dielectric_constant": {"mean": 23.973, "standard_error": 1.098, "cells": 4}, "tauc_gap_ev": {"mean": 4.622, "standard_error": 0.06, "cells": 4}, "mean_coordination": {"mean": 6.569, "standard_error": 0.061, "cells": 6}, "mean_bond_length_angstrom": {"mean": 2.256, "standard_error": 0.006, "cells": 6}, "formation_energy_ev_per_atom": {"mean": -3.637, "standard_error": 0.005, "cells": 6}, "reuss_lower_bound_on_youngs_modulus_gpa": 88.776, "neighbours": {"La": {"O": {"number": 7.655, "median_distance_angstrom": 2.514}}, "O": {"La": {"number": 1.692, "median_distance_angstrom": 2.514}, "Ti": {"number": 0.861, "median_distance_angstrom": 1.923}, "Zr": {"number": 1.095, "median_distance_angstrom": 2.12}}, "Ti": {"O": {"number": 5.361, "median_distance_angstrom": 1.923}}, "Zr": {"O": {"number": 6.303, "median_distance_angstrom": 2.12}}}, "spectrum": {"note": "Near and below the gap it includes the defect states that so fast a quench leaves.", "photon_energy_ev": [3.6, 4.1, 4.6, 5.1, 5.6, 6.1, 6.6, 7.1, 7.6], "epsilon_2": [0.0, 0.0, 0.02, 0.547, 1.987, 3.075, 3.802, 4.804, 5.38]}, "notes_on_the_results": {"remarks": ["HSE06's highest filled and lowest empty levels at Γ, which may be a defect's, lie 4.44, 4.81, 4.43, 4.64 eV apart in the cells. It puts the six levels on each side of the gap 1.20 eV further apart, on average, than r²SCAN does.", "Tauc's line is fitted to the cells' mean r²SCAN spectrum of independent electrons, raised by that much, where α is 30,000 to 200,000 cm⁻¹. α first reaches 10,000 cm⁻¹ at 4.80 eV and 100,000 cm⁻¹ at 5.30 eV.", "The cells' own indices are 2.184, 2.165, 2.141, 2.149, and those cells' mean density is 5.457 g/cm³."]}, "run_times": ["melt and quench on the learned potential PET-MAD-S 1.6 (with VASP's single points, to correct its pressure), 6 runs (98 to 101 atoms): 9,253 to 28,513 s each on 4 vCPUs (AMD EPYC).", "r²SCAN+rVV10 relaxation in VASP, 6 runs (98 to 101 atoms): 583 to 2,327 s each on 16 vCPUs (AMD EPYC, Intel Xeon).", "r²SCAN response to a field in VASP, 4 runs (98 to 101 atoms): 2,207 to 5,908 s each on 16 vCPUs (AMD EPYC).", "r²SCAN+rVV10 force constants in VASP, 4 runs (98 to 101 atoms): 856 to 2,237 s each on 16 vCPUs (AMD EPYC, Intel Xeon).", "r²SCAN+rVV10 elastic constants in VASP, 6 runs (98 to 101 atoms): 1,420 to 4,365 s each on 16 vCPUs (AMD EPYC, Intel Xeon).", "HSE06 levels in VASP, 4 runs (98 to 101 atoms): 242 to 692 s each on 16 vCPUs (AMD EPYC, Intel Xeon).", "r²SCAN optical spectrum in VASP, 4 runs (98 to 101 atoms): 694 to 1,400 s each on 16 vCPUs (AMD EPYC, Intel Xeon)."]}